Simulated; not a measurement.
{"material": "HfO2, as a (111) film at -2% biaxial strain", "series": ["Fluorite oxides, in a cell of 32 formula units, as a (111) film at -2% strain: the host changes", "HfO2, in a cell of 32 formula units, as a film at -2% strain: the film's plane changes", "HfO2, in a cell of 32 formula units, as a (111) film: the strain changes"], "method": "Plane-wave PAW DFT in our DFT code, with static nuclei, in a neutral periodic cell of 32 formula units, Hf32O64. Structures were searched with the learned potential PET-MAD, which also proposed the steps, and relaxed on r²SCAN+rVV10's forces at the k-point (¼, ¼, ¼). Values in r²SCAN, PBEsol and LDA are each relaxed again in that functional, on its own lattice, and HSE06's are single points on the r²SCAN+rVV10 structures. Energies, gaps and charges are taken on four k-points that include Γ, after a search for lower electronic states, which also tries spin in the main method, and in the others if the gap is narrow. A gap is between the last filled and the first empty level there, a defect's included. The smooth cutoff is centred at 570 eV, or 510 eV in HSE06. The film is a bulk cell with no surfaces, whose plane is held at this strain from the same composition's stress-free polar phase (positive is tensile). It can stretch and shear out of that plane. The polar phase's long axis is a, its polar and spacer layers alternate along b, and its polar axis is c. Space groups are those of the pure oxides. Each phase was tested for a plateau by relaxing its atoms further, towards 0.001 eV/Å, and then its cell if they moved, and any fall of over 0.5 meV per formula unit was kept. Coordinations are Hoppe's effective ones, with their weighted bond lengths. Each rival phase is clamped to the same plane, in the lowest of the orientations that fit it best. The polar phase has the film's named orientation, and is listed again in its own lowest one, which is the fair match for its rivals. Lattices are in the first one's axes. The other methods keep the main one's orientations, which needn't be their lowest, as the functionals differ in how far they favour a denser one. A phase that wasn't found may last in an orientation that fits less well. Two cells' levels are lined up by the mean electrostatic potential at their O atoms. There is no vibrational, surface or interface energy.", "known_errors": ["The checks against measurements give mean differences, for r²SCAN+rVV10 unless another method is named. Our marks were set beforehand. A value's is in brackets, and changes between compositions or stresses have to be within 50% of their size, with 80% going the right way.", "The polar phase's lattice constants, against measured ones of HfO2 with Ce, Y or Zr and of ZrO2: 0.6% off on 16 values (mark 1%). This met our marks.", "The HSE06 gap, against a film of Hf0.5Zr0.5O2: 6% too high on 1 value (mark 10%). This met our marks.", "The tetragonal phase's energy over the monoclinic's at 0 K, against the heats of that change in hot HfO2 and ZrO2: 28% too high on 2 values (mark 30%); the change is 98% off. This missed our marks.", "Whether the dopants with which one lab found a high remanent polarisation (Y, La, Sr, Ba, Nd, Sm and Er) favour polar over monoclinic HfO2, at 6.25%, more than those with a low one (Al, Ga, In, Mg, Co and Ni): 42 of 42 pairs go the right way. This met our marks. The order within either group wasn't tested.", "Which way HfO2's phases move with more Y, Sr, Ba, Mg or Ce, against experiment: 5 of 6 go the right way. This met our marks. The wrong one is Mg's.", "Other dopants weren't checked, nor the effects of vacancies or strain.", "VASP's r²SCAN+rVV10 differs by 6% on 23 energies (of 36 meV per formula unit on average).", "In undoped crystals, on 33 energies (of 47 meV per formula unit on average), the differences from the RPA are 6% for r²SCAN+rVV10, 33% for r²SCAN, 13% for PBEsol, 35% for LDA and 50% for HSE06.", "A doped cell's stress-free phases are searched twice, the second time harder. So a lower form may remain.", "Another quasi-random arrangement of the dopants changed 84 energies between phases by 24% on average, and 28 meV per formula unit at most."], "doubts": ["Some of these results are doubtful; see the notes after them."], "energy_over_the_polar_phase_meV_per_formula_unit": {"monoclinic (P2₁/c)": {"r²SCAN+rVV10": 13.9, "r²SCAN": -7.0, "PBEsol": 2.1, "LDA": 20.7, "HSE06": -23.6, "methods_agree_on_the_sign": "no"}, "antipolar orthorhombic (Pbca)": {"r²SCAN+rVV10": -26.5, "r²SCAN": -23.0, "PBEsol": -22.8, "LDA": -24.5, "HSE06": -21.4, "methods_agree_on_the_sign": "yes"}, "best-oriented polar": {"r²SCAN+rVV10": 0.0, "r²SCAN": 0.0, "PBEsol": 0.0, "LDA": 0.0, "HSE06": 0.0, "methods_agree_on_the_sign": "too close to tell"}}, "lowest_of_these": {"r²SCAN+rVV10": "antipolar", "r²SCAN": "antipolar", "PBEsol": "antipolar", "LDA": "antipolar", "HSE06": "monoclinic"}, "changes": {"from": "HfO2, as a (111) film at 0% biaxial strain", "the monoclinic (P2₁/c) phase's energy over that of the polar phase in the film's named orientation, in meV per formula unit": {"r²SCAN+rVV10": -33.2, "r²SCAN": -31.4, "PBEsol": -33.6, "LDA": -37.7, "HSE06": -33.3, "methods_agree_on_the_sign": "yes", "note": "In the other case a cell that this rests on has partly collapsed towards another phase or variant."}, "the antipolar orthorhombic (Pbca) phase's energy over that of the polar phase in the film's named orientation, in meV per formula unit": {"r²SCAN+rVV10": -7.4, "r²SCAN": -7.7, "PBEsol": -6.7, "LDA": -6.4, "HSE06": -7.4, "methods_agree_on_the_sign": "yes"}, "the best-oriented polar phase's energy over that of the polar phase in the film's named orientation, in meV per formula unit": {"r²SCAN+rVV10": 0.0, "r²SCAN": 0.0, "PBEsol": 0.0, "LDA": 0.0, "HSE06": 0.0, "methods_agree_on_the_sign": "too close to tell"}, "the polar phase's gap, in eV": {"r²SCAN+rVV10": 0.0, "r²SCAN": 0.0, "PBEsol": 0.0, "LDA": -0.01, "HSE06": 0.01, "methods_agree_on_the_sign": "too close to tell"}, "the polar phase's last filled and first empty levels, in eV": {"HSE06": [0.0, 0.01]}}, "phases": {"polar orthorhombic (Pca2₁)": {"search": "PET-MAD relaxed 1 start, of which 1 kept this phase, and r²SCAN+rVV10 refined 1.", "r²SCAN+rVV10": {"a_b_c_A": [5.183, 4.982, 5.011], "angles_deg": [88.5, 88.6, 88.6], "volume_per_cation_site_A3": 32.32, "by_element": {"Hf": {"coordination": 6.8, "bond_A": 2.117, "bader_charge_e": 2.73}, "O": {"coordination": 3.4, "bond_A": 2.116, "bader_charge_e": -1.36}}, "mean_anion_shifts_from_fluorite_A": {"tetragonal_along_a": 0.347, "polar_along_c": 0.299, "antipolar_along_c": 0.296}, "mean_stress_in_the_plane_GPa": -9.1}, "r²SCAN": {"a_b_c_A": [5.198, 4.994, 5.027], "angles_deg": [88.5, 88.6, 88.7]}, "PBEsol": {"a_b_c_A": [5.181, 4.982, 5.01], "angles_deg": [88.5, 88.6, 88.6]}, "LDA": {"a_b_c_A": [5.136, 4.941, 4.965], "angles_deg": [88.5, 88.6, 88.6]}, "gap_eV": {"r²SCAN+rVV10": 4.98, "r²SCAN": 4.98, "PBEsol": 4.38, "LDA": 4.36, "HSE06": 6.15}}, "monoclinic (P2₁/c)": {"search": "PET-MAD relaxed 2 starts, of which 2 kept this phase, and r²SCAN+rVV10 refined 2.", "r²SCAN+rVV10": {"a_b_c_A": [5.016, 5.14, 5.342], "angles_deg": [83.4, 86.8, 88.8], "volume_per_cation_site_A3": 34.14, "by_element": {"Hf": {"coordination": 6.4, "bond_A": 2.109, "bader_charge_e": 2.73}, "O": {"coordination": 3.3, "bond_A": 2.113, "bader_charge_e": -1.36}}, "mean_stress_in_the_plane_GPa": -3.7}, "r²SCAN": {"a_b_c_A": [5.031, 5.152, 5.361], "angles_deg": [83.3, 86.8, 88.8]}, "PBEsol": {"a_b_c_A": [5.019, 5.14, 5.343], "angles_deg": [83.3, 86.7, 88.7]}, "LDA": {"a_b_c_A": [4.975, 5.1, 5.292], "angles_deg": [83.4, 86.8, 88.7]}, "gap_eV": {"r²SCAN+rVV10": 5.09, "r²SCAN": 5.11, "PBEsol": 4.5, "LDA": 4.44, "HSE06": 6.27}, "last_filled_and_first_empty_levels'_shifts_from_the_polar_phase_eV": {"HSE06": [-0.12, -0.01]}}, "antipolar orthorhombic (Pbca)": {"search": "PET-MAD relaxed 2 starts, of which 2 kept this phase, and r²SCAN+rVV10 refined 2.", "r²SCAN+rVV10": {"a_b_c_A": [5.182, 4.961, 5.011], "angles_deg": [88.7, 88.6, 88.9], "volume_per_cation_site_A3": 32.18, "by_element": {"Hf": {"coordination": 6.8, "bond_A": 2.12, "bader_charge_e": 2.73}, "O": {"coordination": 3.4, "bond_A": 2.118, "bader_charge_e": -1.36}}, "mean_stress_in_the_plane_GPa": -8.4}, "r²SCAN": {"a_b_c_A": [5.194, 4.974, 5.027], "angles_deg": [88.7, 88.7, 88.9]}, "PBEsol": {"a_b_c_A": [5.181, 4.96, 5.01], "angles_deg": [88.7, 88.6, 88.9]}, "LDA": {"a_b_c_A": [5.138, 4.919, 4.965], "angles_deg": [88.7, 88.6, 88.9]}, "gap_eV": {"r²SCAN+rVV10": 4.92, "r²SCAN": 4.91, "PBEsol": 4.3, "LDA": 4.29, "HSE06": 6.09}, "last_filled_and_first_empty_levels'_shifts_from_the_polar_phase_eV": {"HSE06": [-0.13, -0.19]}}, "tetragonal (P4₂/nmc)": {"search": "PET-MAD relaxed 3 starts, of which 3 kept this phase, and r²SCAN+rVV10 refined 2.", "not_found": "In r²SCAN+rVV10 it relaxed to a structure nearer to the monoclinic phase. It ended 0.18 Å rms from the pure monoclinic phase, with 0 atoms over 0.7 Å from its sites, and 33% of the way to the tetragonal phase. That end lies at +13.9 meV per formula unit from the polar phase."}, "non-polar orthorhombic (Pbcn)": {"search": "PET-MAD relaxed 2 starts, of which 0 kept this phase, and r²SCAN+rVV10 refined 1.", "not_found": "In r²SCAN+rVV10 it relaxed to a structure nearer to the monoclinic phase. It ended 0.18 Å rms from the pure monoclinic phase, with 0 atoms over 0.7 Å from its sites, and 33% of the way to the tetragonal phase. That end lies at +13.9 meV per formula unit from the polar phase."}, "best-oriented polar": {"search": "PET-MAD relaxed 3 starts, of which 3 kept this phase, and r²SCAN+rVV10 refined 1.", "r²SCAN+rVV10": {"a_b_c_A": [5.183, 4.982, 5.011], "angles_deg": [88.5, 88.6, 88.6], "volume_per_cation_site_A3": 32.32, "by_element": {"Hf": {"coordination": 6.8, "bond_A": 2.117, "bader_charge_e": 2.73}, "O": {"coordination": 3.4, "bond_A": 2.116, "bader_charge_e": -1.36}}, "mean_stress_in_the_plane_GPa": -9.1}, "r²SCAN": {"a_b_c_A": [5.198, 4.994, 5.027], "angles_deg": [88.5, 88.6, 88.7]}, "PBEsol": {"a_b_c_A": [5.181, 4.982, 5.01], "angles_deg": [88.5, 88.6, 88.6]}, "LDA": {"a_b_c_A": [5.136, 4.941, 4.965], "angles_deg": [88.5, 88.6, 88.6]}, "gap_eV": {"r²SCAN+rVV10": 4.98, "r²SCAN": 4.98, "PBEsol": 4.38, "LDA": 4.36, "HSE06": 6.15}, "last_filled_and_first_empty_levels'_shifts_from_the_polar_phase_eV": {"HSE06": [0.0, 0.0]}}}, "r²SCAN+rVV10_structure_of_the_polar_phase": {"cell_A": [[10.365, 0.125, 0.135], [0.113, 9.962, 0.135], [0.113, 0.125, 10.02]], "fractional_positions": {"Hf": "0.0158 0.0077 0.0006; 0.0158 0.0077 0.5006; 0.9834 0.2415 0.2489; 0.9834 0.2414 0.7489; 0.0158 0.5077 0.0006; 0.0158 0.5077 0.5006; 0.9834 0.7414 0.2489; 0.9834 0.7414 0.7489; 0.2341 0.0106 0.2507; 0.2341 0.0106 0.7507; 0.2668 0.2403 0.9999; 0.2668 0.2403 0.4999; 0.2341 0.5106 0.2507; 0.2341 0.5106 0.7507; 0.2668 0.7403 0.9999; 0.2668 0.7403 0.4999; 0.5158 0.0077 0.0006; 0.5158 0.0077 0.5006; 0.4834 0.2414 0.2489; 0.4834 0.2414 0.7489; 0.5158 0.5077 0.0006; 0.5158 0.5077 0.5006; 0.4834 0.7415 0.2489; 0.4834 0.7415 0.7489; 0.7341 0.0106 0.2507; 0.7341 0.0106 0.7507; 0.7668 0.2403 0.9999; 0.7668 0.2403 0.4999; 0.7341 0.5106 0.2507; 0.7341 0.5106 0.7507; 0.7668 0.7403 0.9999; 0.7668 0.7403 0.4999", "O": "0.1302 0.1467 0.1243; 0.1187 0.1481 0.3754; 0.1302 0.1467 0.6243; 0.1187 0.1481 0.8754; 0.0654 0.4141 0.1861; 0.1858 0.4133 0.4342; 0.0654 0.4141 0.6861; 0.1858 0.4133 0.9342; 0.1302 0.6467 0.1243; 0.1187 0.6481 0.3754; 0.1302 0.6467 0.6243; 0.1187 0.6481 0.8754; 0.0654 0.9141 0.1861; 0.1858 0.9133 0.4342; 0.0654 0.9141 0.6861; 0.1858 0.9133 0.9342; 0.3814 0.1046 0.1261; 0.3684 0.1038 0.3752; 0.3814 0.1046 0.6261; 0.3684 0.1038 0.8752; 0.3140 0.3379 0.1830; 0.4365 0.3379 0.4342; 0.3140 0.3379 0.6830; 0.4365 0.3379 0.9342; 0.3814 0.6046 0.1261; 0.3684 0.6038 0.3752; 0.3814 0.6046 0.6261; 0.3684 0.6038 0.8752; 0.3140 0.8379 0.1830; 0.4365 0.8379 0.4342; 0.3140 0.8379 0.6830; 0.4365 0.8379 0.9342; 0.6302 0.1467 0.1243; 0.6187 0.1481 0.3754; 0.6302 0.1467 0.6243; 0.6187 0.1481 0.8754; 0.5654 0.4141 0.1861; 0.6858 0.4133 0.4342; 0.5654 0.4141 0.6861; 0.6858 0.4133 0.9342; 0.6302 0.6467 0.1243; 0.6187 0.6481 0.3754; 0.6302 0.6467 0.6243; 0.6187 0.6481 0.8754; 0.5654 0.9141 0.1861; 0.6858 0.9133 0.4342; 0.5654 0.9141 0.6861; 0.6858 0.9133 0.9342; 0.8814 0.1046 0.1261; 0.8684 0.1038 0.3752; 0.8814 0.1046 0.6261; 0.8684 0.1038 0.8752; 0.8140 0.3379 0.1830; 0.9365 0.3379 0.4342; 0.8140 0.3379 0.6830; 0.9365 0.3379 0.9342; 0.8814 0.6046 0.1261; 0.8684 0.6038 0.3752; 0.8814 0.6046 0.6261; 0.8684 0.6038 0.8752; 0.8140 0.8379 0.1830; 0.9365 0.8379 0.4342; 0.8140 0.8379 0.6830; 0.9365 0.8379 0.9342"}}, "notes_on_the_results": {"doubts": ["The cell that is listed as the monoclinic phase is strongly distorted, and lies 33% of the way to the tetragonal phase."]}, "run_times": ["one phase's search with PET-MAD, and its r²SCAN+rVV10 relaxations in our DFT code, 5 runs (96 atoms): 79 to 106 s each on 4 vCPUs (AMD EPYC).", "tighter r²SCAN+rVV10 relaxations of the phases in our DFT code, 5 runs (96 atoms): 50 to 191 s each on 8 vCPUs (AMD EPYC, Intel Xeon).", "one phase's r²SCAN+rVV10 relaxations in our DFT code as a clamped film, with starts and steps from PET-MAD, 6 runs (96 atoms): 91 to 391 s each on 4 vCPUs (AMD EPYC).", "r²SCAN+rVV10 single points in our DFT code, with a search for lower electronic states and Bader charges (96 atoms): 1,551 s on 8 vCPUs (AMD EPYC).", "the phases, bands and saddle relaxed again in r²SCAN, in our DFT code, with steps from PET-MAD (96 atoms): 3,285 s on 4 vCPUs (AMD EPYC).", "tighter r²SCAN relaxations of the phases in our DFT code (96 atoms): 401 s on 8 vCPUs (Intel Xeon).", "r²SCAN single points in our DFT code, with a search for lower electronic states (96 atoms): 519 s on 8 vCPUs (AMD EPYC).", "the phases, bands and saddle relaxed again in PBEsol, in our DFT code, with steps from PET-MAD (96 atoms): 2,008 s on 4 vCPUs (AMD EPYC).", "tighter PBEsol relaxations of the phases in our DFT code (96 atoms): 137 s on 8 vCPUs (AMD EPYC).", "PBEsol single points in our DFT code, with a search for lower electronic states (96 atoms): 144 s on 8 vCPUs (AMD EPYC).", "the phases, bands and saddle relaxed again in LDA, in our DFT code, with steps from PET-MAD (96 atoms): 2,486 s on 4 vCPUs (AMD EPYC).", "tighter LDA relaxations of the phases in our DFT code (96 atoms): 283 s on 8 vCPUs (Intel Xeon).", "LDA single points in our DFT code, with a search for lower electronic states (96 atoms): 151 s on 8 vCPUs (AMD EPYC).", "HSE06 single points in our DFT code, with a search for lower electronic states (96 atoms): 70 s on one H200."]}